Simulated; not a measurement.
{"fragment": "cyclo[CCCHCHCH]", "formula": "C5H3", "face": "IrAl(110)", "about": "Part of a network of reactions for the thermal atomic layer deposition of IrAl on itself. The slab was cut from the crystal at rev-vdW-DF2's lattice (a = 3.006 Å), and is 6.5 Å thick, with its lowest 50% of atoms held and Al and Ir outermost. In rev-vdW-DF2 it had the lowest surface energy, by only 1 to 3%, of 8 endings of 5 low-index faces that aren't polar, each in its smallest cell, at chemical potentials midway between those of the film's equilibria with its two neighbouring solids. In rev-vdW-DF2's tests of this slab with Cl, CO and an adatom, a finer k-mesh than the energies' moved an energy of adsorption by up to 0.04 eV (2.2%), a wider cell (where the site was the same) by 0.02 eV (1.0%), and more held layers by 0.08 eV (4.1%), where the percentages are of those energies' mean size.", "method": "Plane-wave PAW DFT. rev-vdW-DF2 made the structures and vibrations, from starts that learned potentials proposed, and r²SCAN+rVV10, optB88-vdW and RPBE are single points on those structures. optB88-vdW is close kin to rev-vdW-DF2, so their agreement shows little, and RPBE has no dispersion, so it binds large fragments too weakly. A star marks what is adsorbed. Each fragment is alone in its cell on a clean face, where a film that grows is crowded and rough. Energies are electronic, with no zero-point energy unless they say so. The slab is Al32Ir32, with its lowest 32 atoms held, in a cell of 1.02 nm² by 25 Å, with a dipole correction. Its k-mesh is 2×2 shifted for structures and 3×3 for energies, which are extrapolated from a Gaussian smearing of 0.2 eV. Each energy had a search for lower electronic states. rev-vdW-DF2's also tested for a magnet, and the other methods have spin only where it found one. Free molecules and solids were relaxed in rev-vdW-DF2 too, in cells and meshes of their own, and each method has one cutoff for them and the slab. Atoms count as bonded within 1.22 times the sum of their covalent radii plus 0.1 Å, and hollows of different stacking aren't told apart. Wavenumbers are with the slab held still, so by the reduced mass the stretch of a bond to one of its atoms is too low, by up to about half where that atom is much the lighter.", "search": "The learned potential PET-MAD relaxed 112 starts, which were made by docking it at random sites. It then tried 96 changes to the lowest. Another learned potential relaxed 144 more starts. DFT relaxed 2 of the proposed structures.", "known_errors": ["Against 9 binding energies of H, O and small molecules on Ru, Rh and Ir, derived from measurements, the mean absolute error was 0.33 eV (29% of the mean size) in rev-vdW-DF2, 0.49 (43%) in r²SCAN+rVV10, 0.33 (29%) in optB88-vdW and 0.29 (25%) in RPBE. In rev-vdW-DF2, all of them were too strong. RPBE's error is mostly that of NH₃ and two alkanes, which it binds too weakly or not at all. In rev-vdW-DF2, 7 differences between them of over 0.2 eV (0.61 on average) were 25% off, and 100% had the right sign. So rev-vdW-DF2 missed our pass mark (0.2 eV and 25%, with differences under 50% off and 85% right in sign). Trends between faces are barely tested. No measured case had a halogen, a precursor or a large ligand, or was on Mo or a compound.", "A random 75 early fragments were searched again, about three times as hard and from another seed. In rev-vdW-DF2 that found a state over 0.1 eV lower (3% of a mean formation energy) in 6 of them, by at most 0.8 eV. The larger ones among them had had about 50 to 65 starts on PET-MAD, where later ones have 112."], "first_starts_that_became_something_else_on_PET-MAD": {"CHCCHCC* + H*": 2, "cyclo[CCCHCCH]* + H*": 1, "[C]1[C]2[CH][CH][CH]12*": 1, "CHCHCCC* + H*": 1}, "formation_energy_eV": {"reaction": "5 CH4(g) → cyclo[CCCHCHCH]* + 8.5 H2(g)", "rev-vdW-DF2": 6.01, "r²SCAN+rVV10": 6.7, "optB88-vdW": 6.02, "RPBE": 7.41, "range": "1.40 eV, 21% of their mean size (0.69 eV without RPBE)", "signs": "agree"}, "in_rev-vdW-DF2": {"bonded": "C to 2 Al and 1 Ir (×2)", "bonds_to_the_slab_Å": {"C1–Al(s)": [2.09, 2.38], "C1–Ir(s)": [2.12], "C2–Al(s)": [2.09, 2.38], "C2–Ir(s)": [2.12]}, "own_bonds_Å": {"C1–C2": 1.52, "C2–C3": 1.42, "C3–H4": 1.09, "C3–C5": 1.4, "C5–H6": 1.09, "C1–C7": 1.42, "C5–C7": 1.4, "C7–H8": 1.09}, "bader_charge_e": -1.35, "bader_charges_e": {"C1": -0.69, "C2": -0.69, "C3": -0.03, "H4": 0.04, "C5": -0.03, "H6": 0.04, "C7": -0.03, "H8": 0.04}, "work_function_eV": {"clean": 5.22, "with_it": 4.97}, "d_band_centre_of_the_bonded_atoms_when_clean_eV": -1.69, "largest_move_of_a_slab_atom_Å": 0.13, "wavenumbers_cm-1": "67 131 147 282 288 328 567 577 720 779 794 826 893 920 1050 1071 1117 1185 1267 1399 1408 3109 3126 3134", "poses_and_their_eV_above_it_on_the_structures_mesh": [["C to 2 Al and 1 Ir (×2)", 0.0], ["C to 1 Al and 1 Ir (×3); C to 1 Ir (×2)", 0.64]], "structure_Å": "C1 0.00 0.00 1.34; C2 0.95 -1.19 1.34; C3 1.18 -1.50 2.71; H4 1.84 -2.29 3.06; C5 0.48 -0.60 3.52; H6 0.48 -0.60 4.61; C7 -0.23 0.31 2.71; H8 -0.89 1.10 3.06; Al(s) 1.44 0.71 0.01; Al(s) -0.49 -1.90 0.01; Ir(s) -1.27 0.67 -0.23; Ir(s) 2.21 -1.86 -0.23"}, "run_times": ["a search for a fragment's poses with the learned potential PET-MAD (72 atoms): 472 s on 16 vCPUs (AMD EPYC).", "relaxations with a learned potential, and not DFT (72 atoms): 18 s on one shared H100.", "rev-vdW-DF2 relaxation of a slab, 3 runs (64 to 72 atoms): 18 to 97 s each on 16 vCPUs (AMD EPYC, Intel Xeon).", "rev-vdW-DF2 single point on a slab, with a search for lower electronic states, 3 runs (64 to 72 atoms): 13 to 245 s each on 16 vCPUs (AMD EPYC).", "r²SCAN+rVV10 single point on a slab, with a search for lower electronic states, 2 runs (64 to 72 atoms): 79 to 92 s each on 16 vCPUs (AMD EPYC).", "optB88-vdW single point on a slab, with a search for lower electronic states, 2 runs (64 to 72 atoms): 30 to 103 s each on 16 vCPUs (AMD EPYC, Intel Xeon).", "RPBE single point on a slab, with a search for lower electronic states, 2 runs (64 to 72 atoms): 19 to 96 s each on 16 vCPUs (AMD EPYC, Intel Xeon).", "rev-vdW-DF2 force constants of an adsorbate by finite differences in the DFT code, 2 runs (72 atoms): 196 to 270 s each on 16 vCPUs (AMD EPYC)."]}